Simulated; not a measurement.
{"formula": "SrY2Si3O10", "space_group": "P-1", "property": "electric field gradients and quadrupole couplings", "method": {"name": "r²SCAN", "program": "dft", "known_error": "In our tests on 74 crystals, 83 quadrupole couplings of various elements lay typically 10% from the measured ones, and within 25% four times in five, though small ones can be far off."}, "notes": ["The gradients are for atoms at rest. Vzz is the tensor's principal value of largest size. A coupling is the size of eQVzz/h, for the isotope's tabulated quadrupole moment Q (Stone, IAEA, INDC(NDS)-0833, 2021). A site's number counts its element's sites in the structure's order.", "The remaining notes are on the crystal's structure and ground state.", "The gap in r²SCAN is typically 20 to 30% too narrow, by our tests."], "caution": "Some of these results are doubtful; see the notes after them.", "structure": {"cell": {"a": 6.763, "b": 6.9, "c": 9.283, "alpha": 72.31, "beta": 86.37, "gamma": 88.04}, "sites": [["Sr", "2i", 0.0978, 0.4056, 0.318], ["Y", "2i", 0.3406, 0.2371, 0.6903], ["Y", "2i", 0.361, 0.7459, 0.9927], ["Si", "2i", 0.1651, 0.8584, 0.3319], ["Si", "2i", 0.1726, 0.2273, 0.0412], ["Si", "2i", 0.3789, 0.755, 0.6273], ["O", "2i", 0.0303, 0.2781, 0.6181], ["O", "2i", 0.0329, 0.7088, 0.037], ["O", "2i", 0.1154, 0.0856, 0.2195], ["O", "2i", 0.2396, 0.886, 0.4883], ["O", "2i", 0.2696, 0.5446, 0.7167], ["O", "2i", 0.3184, 0.3994, 0.0656], ["O", "2i", 0.3226, 0.1029, 0.9545], ["O", "2i", 0.3308, 0.7427, 0.2506], ["O", "2i", 0.386, 0.8944, 0.7405], ["O", "2i", 0.4117, 0.2928, 0.4483]], "relaxed_in": "r²SCAN", "starting_structure": "a measured one from the Crystallography Open Database"}, "values": {"sites": {"Sr": {"Vzz_1e21_V_per_m2": -7.41, "asymmetry": 0.57, "isotope": "87Sr", "quadrupole_coupling_size_MHz": 54.6, "highest_NQR_line_MHz": 8.86}, "Y1": {"Vzz_1e21_V_per_m2": 7.52, "asymmetry": 0.29}, "Y2": {"Vzz_1e21_V_per_m2": -5.86, "asymmetry": 0.96}, "Si1": {"Vzz_1e21_V_per_m2": -1.59, "asymmetry": 0.39}, "Si2": {"Vzz_1e21_V_per_m2": -3.81, "asymmetry": 0.78}, "Si3": {"Vzz_1e21_V_per_m2": 2.75, "asymmetry": 0.41}, "O1": {"Vzz_1e21_V_per_m2": 4.27, "asymmetry": 0.31, "Vzz_axis": "towards a neighbouring Si", "isotope": "17O", "quadrupole_coupling_size_MHz": 2.64, "highest_NQR_line_MHz": 0.778}, "O2": {"Vzz_1e21_V_per_m2": 5.02, "asymmetry": 0.21, "Vzz_axis": "towards a neighbouring Si", "isotope": "17O", "quadrupole_coupling_size_MHz": 3.11, "highest_NQR_line_MHz": 0.925}, "O3": {"Vzz_1e21_V_per_m2": 8.18, "asymmetry": 0.49, "Vzz_axis": "at 20° to its shortest bond (to Si)", "isotope": "17O", "quadrupole_coupling_size_MHz": 5.06, "highest_NQR_line_MHz": 1.45}, "O4": {"Vzz_1e21_V_per_m2": 7.99, "asymmetry": 0.34, "Vzz_axis": "at 22° to its shortest bond (to Si)", "isotope": "17O", "quadrupole_coupling_size_MHz": 4.95, "highest_NQR_line_MHz": 1.45}, "O5": {"Vzz_1e21_V_per_m2": 3.89, "asymmetry": 0.2, "Vzz_axis": "towards a neighbouring Si", "isotope": "17O", "quadrupole_coupling_size_MHz": 2.41, "highest_NQR_line_MHz": 0.716}, "O6": {"Vzz_1e21_V_per_m2": 5.15, "asymmetry": 0.38, "Vzz_axis": "towards a neighbouring Si", "isotope": "17O", "quadrupole_coupling_size_MHz": 3.19, "highest_NQR_line_MHz": 0.93}, "O7": {"Vzz_1e21_V_per_m2": 3.58, "asymmetry": 0.31, "Vzz_axis": "towards a neighbouring Si", "isotope": "17O", "quadrupole_coupling_size_MHz": 2.22, "highest_NQR_line_MHz": 0.652}, "O8": {"Vzz_1e21_V_per_m2": 4.89, "asymmetry": 0.23, "Vzz_axis": "towards a neighbouring Si", "isotope": "17O", "quadrupole_coupling_size_MHz": 3.03, "highest_NQR_line_MHz": 0.899}, "O9": {"Vzz_1e21_V_per_m2": 4.68, "asymmetry": 0.12, "Vzz_axis": "towards a neighbouring Si", "isotope": "17O", "quadrupole_coupling_size_MHz": 2.89, "highest_NQR_line_MHz": 0.866}, "O10": {"Vzz_1e21_V_per_m2": 4.46, "asymmetry": 0.3, "Vzz_axis": "towards a neighbouring Si", "isotope": "17O", "quadrupole_coupling_size_MHz": 2.76, "highest_NQR_line_MHz": 0.813}}}, "ground_state": {"method": "r²SCAN", "program": "dft", "energy_above_hull_meV_per_atom": 0, "magnetic_order": "none"}, "notes_on_the_results": {"notes": ["By Löwdin's projections, O3's p orbital along the axis of Vzz holds 1.59 electrons, and the two across it 1.80 each on average; O4's p orbital along the axis of Vzz holds 1.59 electrons, and the two across it 1.80 each on average; O6's p orbital along the axis of Vzz holds 1.63 electrons, and the two across it 1.75 each on average. These counts move charge from anions to cations, so they compare only between sites with like neighbours, and to about 0.03 electron. They can explain a change of tens of percent in a gradient, but no smaller one.", "Where the asymmetry is near 1, Vzz's sign and axis say little."]}, "run_times": {"this_property": ["r²SCAN single point with electric field gradients (32 atoms, 120 k-points): 17 s on 16 vCPUs (AMD EPYC).", "r²SCAN single point (32 atoms, 120 k-points): 54 s on 16 vCPUs (AMD EPYC).", "Together these used 19 vCPU-minutes."]}}